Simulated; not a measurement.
{"formula": "Li8IrO6", "space_group": "R-3", "property": "altermagnetism and spin splitting", "method": {"name": "r²SCAN", "program": "dft", "known_error": "Its classing of a given order agreed with a second analysis for all 137 antiferromagnets in our tests, so it is as sure as the calculated order and structure."}, "notes": ["These values belong to the calculated collinear order, which may well not be the real one, and another order would have others.", "The values leave out spin–orbit coupling.", "The remaining notes are on the crystal's structure and ground state.", "The ground state's two gaps alone don't show whether spin–orbit coupling has inverted the bands.", "The magnetic orders were compared without spin–orbit coupling, which is strong on Ir, and can change which is lowest.", "r²SCAN can choose the wrong magnetic order, or give one to a crystal that really has none."], "caution": "The crystal's structure or ground state is in some doubt; see the notes after the results.", "values": {"is_altermagnet": false, "largest_spin_moment_within_a_sphere_μB": 0.5}, "structure": {"cell": {"a": 5.387, "c": 14.914}, "sites": [["Li", "6c", 0, 0, 0.3415], ["Li", "18f", 0.0159, 0.3676, 0.8827], ["Ir", "3a", 0, 0, 0], ["O", "18f", 0.0106, 0.3158, 0.0801]], "relaxed_in": "r²SCAN", "starting_structure": "a calculated one from the Materials Project"}, "ground_state": {"method": "r²SCAN", "program": "dft", "energy_above_hull_meV_per_atom": 13, "magnetic_order": "antiferromagnetic"}, "notes_on_the_results": {"notes": ["In the calculated order, spins are opposed in 2/3 of the Ir–Ir pairs at 5.39 Å and in 1/3 at 5.86 Å. The real crystal's pattern can be another.", "It isn't an altermagnet, since a translation takes one spin's atoms to the other's, which makes the two spins' bands the same at every k-point. None of the orders that were searched is one.", "The remaining notes are on the crystal's structure and ground state.", "Without a U, the gap in r²SCAN of a compound with moments on an open d shell can be several times too narrow.", "Spin–orbit coupling takes the ground state's largest spin moment from 0.50 to 0.17 μB."]}}